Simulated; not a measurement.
{"formula": "CaCu4In", "space_group": "F-43m", "property": "relaxed structure and formation energy", "method": {"name": "r²SCAN", "program": "dft", "known_error": "On alloys and other crystals with few anions or none in our tests, it missed measured formation enthalpies by 0.05 eV per atom and volumes by 1.5% on average."}, "notes": ["A learned potential took the relaxation's first steps, and DFT finished it. No distortion of lower symmetry was looked for, except any that an order of spins or orbitals brings, so the crystal may be unstable against one.", "The hull is built from a list of measured and predicted phases of these elements, in the same method. Most of those were relaxed by a learned potential and then loosely by DFT, which in a few left the potential's cell as it was.", "In our tests the cohesive energies of 22 transition metals missed by 0.4 eV per atom on average, and a compound carries its elements' errors in proportion.", "The states at the Fermi level are averaged over about 0.1 eV.", "The formation energy is relative to fcc Ca, fcc Cu and tetragonal In.", "Our list of phases has no other structure of this formula, so none was compared."], "structure": {"cell": {"a": 7.185}, "sites": [["Ca", "4a", 0, 0, 0], ["Cu", "16e", 0.6242, 0.6242, 0.6242], ["In", "4c", 0.25, 0.25, 0.25]], "relaxed_in": "r²SCAN", "before_relaxation": {"source": "a calculated one from the Materials Project", "space_group": "F-43m", "cell": {"a": 7.187}, "sites": [["Ca", "4a", 0, 0, 0], ["Cu", "16e", 0.6243, 0.6243, 0.6243], ["In", "4c", 0.25, 0.25, 0.25]]}}, "values": {"formation_energy_eV_per_atom": -0.184, "energy_above_hull_meV_per_atom": 22, "cohesive_energy_eV_per_atom": 3.53, "band_gap_eV": 0.0, "states_at_fermi_level_per_eV_per_atom": 0.45, "unenhanced_sommerfeld_coefficient_mJ_per_K2_per_mol_of_atoms": 1.05, "density_g_per_cm3": 7.32, "volume_Å3_per_atom": 15.46, "magnetic_order": "none", "dimensions_of_bonding": 3, "is_polar": false, "nearest_neighbours_Å": {"Cu–Cu": 2.52, "Ca–Cu": 2.98, "Cu–In": 2.98}, "neighbours": {"Ca": "12 Cu at 2.98 Å and 4 In at 3.11 Å", "Cu": "6 Cu (3 at 2.52 and 3 at 2.56 Å), 3 In at 2.98 Å and 3 Ca at 2.98 Å [icosahedron]", "In": "12 Cu at 2.98 Å and 4 Ca at 3.11 Å"}, "lowest_mixture_of_other_formulas": [{"formula": "CaCu5", "space_group": "P6/mmm", "share_of_atoms": 0.5, "formation_energy_eV_per_atom": -0.115, "structure_is_from": "the Materials Project"}, {"formula": "CaIn2", "space_group": "P6_3/mmc", "share_of_atoms": 0.25, "formation_energy_eV_per_atom": -0.594, "structure_is_from": "the Materials Project"}, {"formula": "Cu", "share_of_atoms": 0.25}], "energy_above_that_mixture_meV_per_atom": 22}, "notes_on_the_results": {"notes": ["The relaxed crystal is itself among the listed phases, one from the Materials Project, and the Materials Project or the COD lists a sample in its space group.", "No lower state came from starting with parallel spins."]}, "run_times": {"relaxation_and_ground_state": ["r²SCAN single point, 5 runs (6 atoms): from 2 s (7×7×7 k-mesh, light settings) to 11 s (1,024 k-points) on 4 vCPUs, summing to 37 s.", "r²SCAN relaxation (6 atoms, 432 k-points, 3 steps): 16 s on 4 vCPUs (Intel Xeon).", "r²SCAN single point with band energies (6 atoms, 8×8×8 k-mesh, bands at 96 k-points): 10 s on 4 vCPUs (AMD EPYC).", "Together these used 4.2 vCPU-minutes."]}}